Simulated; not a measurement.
{"material": "InSe on ZrSe₂", "family": "stacked monolayers of unlike semiconductors", "design": {"first": "ZrSe2", "second": "InSe"}, "what": "The band offsets of one monolayer on another. The barrier for an electron is the second sheet's conduction edge less the first's, and for a hole the first's valence edge less the second's. Where a sheet's two faces are of different elements, the one named last faces the other sheet. A polar sheet's free structure may be given either way up. No sheet's stability was tested. Structures are Cartesian, in Å.", "method": "Each free sheet is relaxed in r²SCAN+rVV10 within its structure type, after a rough relaxation in PBEsol. Its band edges against the vacuum are HSE06's, with r²SCAN's shift by spin–orbit coupling. A slightly strained common cell, relaxed in r²SCAN+rVV10, adds the dipole that joining makes. It stands for a twisted or incommensurate stack, on which the spacing and binding depend. The sheets' mixing of states and screening of each other are left out, as are excitons, and an alloy is one ordered cell. All is in VASP, without spin polarisation.", "check_against_measurements": {"summary": "No barrier for electrons was scored against a measurement in this family. Five between dichalcogenides of Mo, W or Pt were missed by 0.07 eV on average (Baranowski 2017, Li 2021, Catanzaro 2023, Zhao 2024, Zhang 2025). The one that was found for another sheet, from MoS₂ into BN, is converted from two measurements for holes that disagree (Xing 2020, Huberich 2026), and the calculation is 1.3 eV under their mean. The barrier for holes failed its check, mostly through doubtful measurements that it missed by up to 2.8 eV, as from WSe₂ into SnS₂ (Zribi 2019). It was 0.4 to 0.5 eV too small into BN from three dichalcogenides (Ulstrup 2019, Sushko 2020, Magorrian 2022), and 0.4 too large from MoSe₂ into PbI₂ (Xiao 2020). From WS₂ into GaS it is 0.97 eV, against 0.58 for stoichiometric GaS and 0.92 for a sulphur-poor film (Lu 2021). The least change below is a guess from those misses. No binding energy was checked.", "properties": {"barrier for electrons": {"bar": "unchecked", "least_change_taken_as_resolved": "0.6 eV"}}, "failed": {"barrier for holes": "an error in a change of 1.12 eV, against a bar of 0.35 and 1.07 for predicting no change, mostly through three doubtful measurements among nine"}}, "caution": "Some of these results are doubtful; see the notes after them.", "first": {"name": "ZrSe2", "formula": "ZrSe2", "structure_type": "octahedra, like CdI₂", "edges_against_the_facing_vacuum_eV": {"r2SCAN": {"valence": -5.984, "conduction": -5.126}, "HSE06": {"valence": -6.212, "conduction": -4.981}, "HSE06_with_spin_orbit_shift": {"valence": -6.053, "conduction": -4.978}}, "edges_in_this_cell's_zone": ["Γ", "M"], "gap_eV": 1.075, "least_direct_gap_eV": 1.757, "vacuum_rise_from_far_to_facing_side_eV": -0.0, "before_relaxing": {"symbols": ["Se", "Zr", "Se"], "cell": [[3.8896, 0.0, 0.0], [-1.9448, 3.368492, 0.0], [0.0, 0.0, 17.069465]], "positions": [[0.0, 2.245662, 7.0], [0.0, 0.0, 8.534733], [1.9448, 1.122831, 10.069465]]}, "relaxed": {"symbols": ["Se", "Zr", "Se"], "cell": [[3.796468, 0.0, 0.0], [-1.898234, 3.287837, 0.0], [0.0, 0.0, 17.132523]], "positions": [[-0.0, 2.191892, 7.0], [-0.0, 0.0, 8.566262], [1.898234, 1.095946, 10.132523]]}}, "second": {"name": "InSe", "formula": "InSe", "structure_type": "like GaSe, with pairs of bonded cations", "edges_against_the_facing_vacuum_eV": {"r2SCAN": {"valence": -6.247, "conduction": -4.191}, "HSE06": {"valence": -6.51, "conduction": -4.098}, "HSE06_with_spin_orbit_shift": {"valence": -6.481, "conduction": -4.092}}, "edges_in_this_cell's_zone": ["0.26 Å⁻¹ from Γ", "Γ"], "gap_eV": 2.388, "least_direct_gap_eV": 2.426, "vacuum_rise_from_far_to_facing_side_eV": 0.0, "before_relaxing": {"symbols": ["Se", "In", "In", "Se"], "cell": [[4.0348, 0.0, 0.0], [-2.0174, 3.494239, 0.0], [0.0, 0.0, 19.238218]], "positions": [[0.0, 2.329493, 7.0], [0.0, 0.0, 8.199109], [0.0, 0.0, 11.039109], [0.0, 2.329493, 12.238218]]}, "relaxed": {"symbols": ["Se", "In", "In", "Se"], "cell": [[4.011502, 0.0, 0.0], [-2.005751, 3.474063, 0.0], [0.0, 0.0, 19.338105]], "positions": [[-0.0, 2.316042, 7.0], [-0.0, 0.0, 8.276036], [-0.0, 0.0, 11.062069], [-0.0, 2.316042, 12.338105]]}}, "alignment": "type I, with both carriers lowest in ZrSe₂", "barriers_from_first_into_second_eV": {"electron": 0.828, "hole": 0.485}, "stack": {"principal_strains": [[0.0076, 0.0076], [-0.0075, -0.0075]], "spacing_A": 3.454, "rigid_binding_meV_per_A2": 12.63, "rise_of_second_sheet_by_the_dipole_eV": -0.057, "before_relaxing": {"symbols": ["Se", "Zr", "Se", "Se", "Zr", "Se", "Se", "Zr", "Se", "Se", "Zr", "Se", "Se", "Zr", "Se", "Se", "Zr", "Se", "Se", "Zr", "Se", "Se", "Zr", "Se", "Se", "Zr", "Se", "Se", "Zr", "Se", "Se", "Zr", "Se", "Se", "Zr", "Se", "Se", "Zr", "Se", "Se", "In", "In", "Se", "Se", "In", "In", "Se", "Se", "In", "In", "Se", "Se", "In", "In", "Se", "Se", "In", "In", "Se", "Se", "In", "In", "Se", "Se", "In", "In", "Se", "Se", "In", "In", "Se", "Se", "In", "In", "Se", "Se", "In", "In", "Se", "Se", "In", "In", "Se", "Se", "In", "In", "Se"], "cell": [[13.792696, 0.0, 0.0], [-6.896346, 11.944826, 0.0], [0.0, 0.0, 25.746628]], "positions": [[-1.591463, 9.494605, 7.0], [-3.182928, 11.025993, 8.566262], [-3.713417, 8.88205, 10.132523], [2.121955, 8.575772, 7.0], [0.53049, 10.10716, 8.566262], [1e-06, 7.963217, 10.132523], [5.835373, 7.656939, 7.0], [4.243908, 9.188328, 8.566262], [3.71342, 7.044384, 10.132523], [9.548791, 6.738106, 7.0], [7.957326, 8.269495, 8.566262], [7.426838, 6.125551, 10.132523], [-0.530487, 5.819274, 7.0], [-2.121952, 7.350662, 8.566262], [-2.652441, 5.206719, 10.132523], [3.182931, 4.900441, 7.0], [1.591466, 6.431829, 8.566262], [1.060978, 4.287886, 10.132523], [6.896349, 3.981608, 7.0], [5.304884, 5.512997, 8.566262], [4.774396, 3.369053, 10.132523], [10.609767, 3.062775, 7.0], [9.018302, 4.594164, 8.566262], [8.487814, 2.45022, 10.132523], [0.530489, 2.143943, 7.0], [-1.060976, 3.675331, 8.566262], [12.201232, 1.531388, 10.132523], [4.243907, 1.22511, 7.0], [2.652442, 2.756498, 8.566262], [2.121954, 0.612555, 10.132523], [7.957325, 0.306277, 7.0], [6.36586, 1.837666, 8.566262], [-1.060975, 11.638548, 10.132523], [4.774397, 11.33227, 7.0], [10.079278, 0.918833, 8.566262], [2.652444, 10.719715, 10.132523], [-5.304881, 10.413437, 7.0], [0.0, 0.0, 8.566262], [6.365862, 9.800882, 10.132523], [9.505131, 0.17, 18.746628], [10.654523, 2.160804, 17.470592], [10.654523, 2.160804, 14.684559], [9.505131, 0.17, 13.408523], [6.056958, 6.142413, 18.746628], [7.206349, 8.133217, 17.470592], [7.206349, 8.133217, 14.684559], [6.056958, 6.142413, 13.408523], [6.056957, 2.160804, 18.746628], [7.206349, 4.151609, 17.470592], [7.206349, 4.151609, 14.684559], [6.056957, 2.160804, 13.408523], [-0.83939, 10.124022, 18.746628], [7.206348, 0.17, 17.470592], [7.206348, 0.17, 14.684559], [-0.83939, 10.124022, 13.408523], [2.608784, 8.133217, 18.746628], [3.758176, 10.124022, 17.470592], [3.758176, 10.124022, 14.684559], [2.608784, 8.133217, 13.408523], [2.608783, 4.151609, 18.746628], [3.758175, 6.142413, 17.470592], [3.758175, 6.142413, 14.684559], [2.608783, 4.151609, 13.408523], [2.608783, 0.17, 18.746628], [3.758174, 2.160804, 17.470592], [3.758174, 2.160804, 14.684559], [2.608783, 0.17, 13.408523], [-0.83939, 6.142413, 18.746628], [0.310001, 8.133217, 17.470592], [0.310001, 8.133217, 14.684559], [-0.83939, 6.142413, 13.408523], [-0.839391, 2.160804, 18.746628], [0.310001, 4.151609, 17.470592], [0.310001, 4.151609, 14.684559], [-0.839391, 2.160804, 13.408523], [6.056958, 10.124022, 18.746628], [0.31, 0.17, 17.470592], [0.31, 0.17, 14.684559], [6.056958, 10.124022, 13.408523], [-4.287564, 8.133217, 18.746628], [-3.138173, 10.124022, 17.470592], [-3.138173, 10.124022, 14.684559], [-4.287564, 8.133217, 13.408523], [9.505132, 4.151609, 18.746628], [-3.138173, 6.142413, 17.470592], [-3.138173, 6.142413, 14.684559], [9.505132, 4.151609, 13.408523]]}, "relaxed": {"symbols": ["Se", "Zr", "Se", "Se", "Zr", "Se", "Se", "Zr", "Se", "Se", "Zr", "Se", "Se", "Zr", "Se", "Se", "Zr", "Se", "Se", "Zr", "Se", "Se", "Zr", "Se", "Se", "Zr", "Se", "Se", "Zr", "Se", "Se", "Zr", "Se", "Se", "Zr", "Se", "Se", "Zr", "Se", "Se", "In", "In", "Se", "Se", "In", "In", "Se", "Se", "In", "In", "Se", "Se", "In", "In", "Se", "Se", "In", "In", "Se", "Se", "In", "In", "Se", "Se", "In", "In", "Se", "Se", "In", "In", "Se", "Se", "In", "In", "Se", "Se", "In", "In", "Se", "Se", "In", "In", "Se", "Se", "In", "In", "Se"], "cell": [[13.792696, 0.0, 0.0], [-6.896346, 11.944826, 0.0], [0.0, 0.0, 25.927897]], "positions": [[-1.587885, 9.494322, 7.00332], [-3.181576, 11.026336, 8.554381], [-3.708271, 8.887418, 10.101877], [2.12127, 8.5736, 7.003567], [0.530141, 10.106321, 8.559167], [0.002377, 7.964235, 10.118964], [5.835388, 7.652649, 7.00245], [4.243085, 9.18683, 8.555358], [3.717054, 7.040363, 10.113867], [9.551002, 6.736902, 7.003331], [7.95845, 8.267539, 8.553265], [7.431933, 6.125489, 10.109818], [-0.529653, 5.820686, 7.003948], [-2.120378, 7.350037, 8.559175], [-2.651852, 5.207302, 10.11606], [3.182748, 4.900176, 7.004046], [1.591701, 6.432036, 8.560537], [1.056418, 4.287792, 10.113815], [6.897081, 3.980998, 7.002547], [5.305898, 5.512293, 8.557007], [4.773636, 3.370013, 10.114872], [10.608282, 3.064192, 7.003815], [9.018705, 4.593677, 8.557054], [8.488213, 2.449842, 10.116624], [0.52908, 2.146984, 7.001086], [-1.060639, 3.675844, 8.556782], [12.195829, 1.525729, 10.100918], [4.246616, 1.227124, 7.00314], [2.653802, 2.758108, 8.555444], [2.117147, 0.617682, 10.094604], [7.957671, 0.306199, 7.004365], [6.366557, 1.838718, 8.556965], [-1.061275, 11.642994, 10.112877], [4.771951, 11.330476, 7.000879], [10.077888, 0.918715, 8.555128], [2.653536, 10.713781, 10.110396], [-5.302179, 10.413152, 7.0], [-0.00015, -9.7e-05, 8.548445], [6.37066, 9.796977, 10.091193], [9.504329, 0.170717, 18.927048], [10.653428, 2.16148, 17.635522], [10.653312, 2.162882, 14.85353], [9.50581, 0.174775, 13.560864], [6.055952, 6.142141, 18.927036], [7.204416, 8.133368, 17.636504], [7.206105, 8.130001, 14.857178], [6.051273, 6.143565, 13.560938], [6.056619, 2.160822, 18.92682], [7.20467, 4.151976, 17.63511], [7.207111, 4.151031, 14.851382], [6.05848, 2.158458, 13.556751], [-0.839847, 10.124189, 18.927481], [7.204777, 0.16967, 17.63522], [7.205428, 0.170494, 14.852309], [-0.839757, 10.119018, 13.558971], [2.607984, 8.133454, 18.927806], [3.755952, 10.124206, 17.635921], [3.75272, 10.125063, 14.855716], [2.605236, 8.136915, 13.557902], [2.60845, 4.151611, 18.92754], [3.755835, 6.143057, 17.635255], [3.757408, 6.143659, 14.853162], [2.612353, 4.151772, 13.558693], [2.608594, 0.169988, 18.927069], [3.756717, 2.161214, 17.635666], [3.762014, 2.163728, 14.854167], [2.61307, 0.164727, 13.574243], [-0.840106, 6.142525, 18.927897], [0.308423, 8.133043, 17.635007], [0.309665, 8.132508, 14.853024], [-0.838242, 6.14156, 13.555228], [-0.840053, 2.161361, 18.927233], [0.308956, 4.152593, 17.635432], [0.312406, 4.155128, 14.854235], [-0.832866, 2.164757, 13.567823], [6.055926, 10.124276, 18.926969], [0.308785, 0.170606, 17.637084], [0.311113, 0.172846, 14.859772], [6.05418, 10.127835, 13.577156], [-4.288541, 8.132961, 18.927165], [-3.139283, 10.123436, 17.636375], [-3.133986, 10.120861, 14.857377], [-4.291606, 8.12808, 13.568463], [9.50407, 4.151786, 18.926911], [-3.139063, 6.142582, 17.635371], [-3.135637, 6.139275, 14.853575], [9.50482, 4.152762, 13.556502]]}}, "notes_on_the_results": {"warnings": ["One barrier is too near zero for this method to settle the type of alignment."]}, "run_times": ["r²SCAN+rVV10 relaxation of a free sheet in VASP, on 8×8 k-points, 2 runs (3 to 4 atoms): 303 to 367 s each on 16 vCPUs (AMD EPYC, Intel Xeon).", "r²SCAN and HSE06 bands of a free sheet in VASP, on 12×12 k-points, 2 runs (3 to 4 atoms): 206 to 353 s each on 16 vCPUs (AMD EPYC).", "r²SCAN bands of a free sheet with spin–orbit coupling in VASP, on 24×24 k-points, 2 runs (3 to 4 atoms): 168 to 667 s each on 16 vCPUs (AMD EPYC).", "r²SCAN+rVV10 search for the stack's spacing in VASP, on 2×2 k-points (87 atoms): 6,127 s on 60 vCPUs (AMD EPYC).", "r²SCAN+rVV10 relaxation of the stack in VASP, on 2×2 k-points (87 atoms): 3,021 s on 60 vCPUs (AMD EPYC).", "r²SCAN+rVV10 energy and dipole of the stack in VASP, on 2×2 k-points (87 atoms): 2,139 s on 60 vCPUs (AMD EPYC).", "r²SCAN+rVV10 energy and dipole of the stack's lower sheet in VASP, on 2×2 k-points (39 atoms): 790 s on 60 vCPUs (Intel Xeon).", "r²SCAN+rVV10 energy and dipole of the stack's upper sheet in VASP, on 2×2 k-points (48 atoms): 1,185 s on 60 vCPUs (AMD EPYC)."]}